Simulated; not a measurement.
{"formula": "Y8Ge5P", "space_group": "I-4", "property": "plasma frequency and Fermi velocity", "method": {"name": "r²SCAN", "program": "The DFT code and BoltzTraP2 26.3.1", "known_error": "In our tests on 28 metals, its plasma frequencies missed the measured ones by 13% in the median and were mostly too high, most of all in the magnets Fe and FeSn, at 1.7 and 2.6 times the measured."}, "notes": ["BoltzTraP2 interpolated the bands from 242 irreducible k-points. The sums over the Fermi surface are at 300 K, without spin–orbit coupling. The plasma frequency is Drude's, unscreened. All electrons are taken to have one mean free path λ, which isn't calculated. Correlations that make electrons heavier are left out."], "structure": {"cell": {"a": 8.776, "c": 8.822}, "sites": [["Y", "8g", 0.0645, 0.1888, 0.3083], ["Y", "8g", 0.067, 0.3153, 0.9398], ["Ge", "2a", 0, 0, 0], ["Ge", "8g", 0.1251, 0.2498, 0.6243], ["P", "2c", 0, 0.5, 0.25]], "relaxed_in": "r²SCAN", "starting_structure": "a calculated one from the Alexandria database"}, "values": {"plasma_frequency_eV": 1.52, "rms_fermi_velocity_1e5_m_per_s": 1.61, "resistivity_times_mean_free_path_1e-16_ohm_m2": 37.7, "lowest_plasma_frequency_eV": 1.43, "highest_plasma_frequency_eV": 1.56, "resistivity_times_mean_free_path_along_best_axis_1e-16_ohm_m2": 36.2, "resistivity_times_mean_free_path_along_worst_axis_1e-16_ohm_m2": 41.1}, "ground_state": {"method": "r²SCAN", "program": "dft", "energy_above_hull_meV_per_atom": 34, "magnetic_order": "none"}, "notes_on_the_results": {"notes": ["The plasma frequency is 1.56 eV in the ab plane and 1.43 along c, with a root mean square of 1.52. On their own k-mesh, these sums have 0.82 states per eV and atom at the Fermi level.", "The resistivity times λ is 36.2 × 10⁻¹⁶ Ω m² in the ab plane and 41.1 along c, with a harmonic mean of 37.7."]}, "run_times": {"this_property": ["r²SCAN single point with band energies, 5 runs (14 atoms, 5×5×5 k-mesh): from 10 s (bands at 36 k-points) to 44 s (bands at 320 k-points) on 16 vCPUs (AMD EPYC), summing to 2.4 min.", "BoltzTraP2, band interpolation and Boltzmann transport, 3 runs (14 atoms, 9 bands): from 2 s (36 irreducible k-points) to 5 s (105 irreducible k-points) on 4 vCPUs (Intel Xeon), summing to 10 s.", "Together these used 39 vCPU-minutes."]}}